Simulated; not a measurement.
{"formula": "Ca3PtZn3", "space_group": "C2/m", "property": "plasma frequency and Fermi velocity", "method": {"name": "r²SCAN", "program": "The DFT code and BoltzTraP2 26.3.1", "known_error": "In our tests on 28 metals, its plasma frequencies missed the measured ones by 13% in the median and were mostly too high, most of all in the magnets Fe and FeSn, at 1.7 and 2.6 times the measured."}, "notes": ["BoltzTraP2 interpolated the bands from 3727 irreducible k-points. The sums over the Fermi surface are at 300 K, without spin–orbit coupling. The plasma frequency is Drude's, unscreened. All electrons are taken to have one mean free path λ, which isn't calculated. Correlations that make electrons heavier are left out."], "values": {"plasma_frequency_eV": 3.49, "rms_fermi_velocity_1e5_m_per_s": 4.52, "resistivity_times_mean_free_path_1e-16_ohm_m2": 20.6, "lowest_plasma_frequency_eV": 2.78, "highest_plasma_frequency_eV": 4.05, "resistivity_times_mean_free_path_along_best_axis_1e-16_ohm_m2": 16.0, "resistivity_times_mean_free_path_along_worst_axis_1e-16_ohm_m2": 29.1}, "structure": {"cell": {"a": 10.746, "b": 4.239, "c": 15.117, "beta": 106.98}, "sites": [["Ca", "4i", 0.0258, 0, 0.3873], ["Ca", "4i", 0.1113, 0, 0.9217], ["Ca", "4i", 0.2518, 0, 0.2412], ["Pt", "4i", 0.2678, 0, 0.6177], ["Zn", "4i", 0.3398, 0, 0.4649], ["Zn", "4i", 0.4054, 0, 0.923], ["Zn", "4i", 0.4531, 0, 0.768]], "relaxed_in": "r²SCAN", "starting_structure": "a calculated one from the Alexandria database"}, "ground_state": {"method": "r²SCAN", "program": "dft", "energy_above_hull_meV_per_atom": 34, "magnetic_order": "none"}, "notes_on_the_results": {"notes": ["The plasma frequency is 4.05 eV along b, 3.52 at 2° from the normal to the ab plane and 2.78 at 2° from a, with a root mean square of 3.49. On their own k-mesh, these sums have 0.54 states per eV and atom at the Fermi level.", "The resistivity times λ is 16.0 × 10⁻¹⁶ Ω m² along b, 20.7 normal to the ab plane and 29.1 along a, with a harmonic mean of 20.6."]}, "run_times": {"this_property": ["r²SCAN single point with band energies, 12 runs (14 atoms, 144 k-points): from 18 s (bands at 64 k-points) to 84 s (bands at 1,242 k-points) on 16 vCPUs (AMD EPYC), summing to 10 min.", "BoltzTraP2, band interpolation and Boltzmann transport, 4 runs (14 atoms, 9 bands): from 4 s (64 irreducible k-points) to 14 s (1,573 irreducible k-points) on 4 vCPUs (AMD EPYC), summing to 29 s.", "BoltzTraP2, band interpolation and Boltzmann transport (14 atoms, 9 bands, 3,727 irreducible k-points): 71 s on 32 vCPUs (AMD EPYC).", "Together these used 3.3 vCPU-hours."]}}